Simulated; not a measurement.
{"formula": "TiGe2", "space_group": "Fddd", "property": "dilute substitutional solute", "of": {"solute": "Nb"}, "method": {"name": "r²SCAN supercell, relaxed in a fixed cell and corrected for its strain", "program": "dft", "known_error": "In pure non-magnetic metals, plain r²SCAN missed 22 measured heats of solution by 0.13 eV on average and up to 0.5, 32 changes of volume by 0.6 Å³ and up to 3.8, with transition metals' the worst, and 18 bindings with a vacancy by 0.07 eV and up to 0.2, and all three heats at saturation were 0.3 to 0.7 eV too high; no compound was checked."}, "notes": ["One atom of Nb took the place of one of Ti or Ge in a supercell of 48 atoms that repeats every 10.0 Å, and the atoms were relaxed in the fixed cell. Each of two unlike sites was calculated.", "No site between the atoms was calculated. Each relaxation kept its starting symmetry, so a lower form with less would have been missed. Zero-point motion and the entropy of vibrations are left out.", "The remaining notes are on the crystal's structure and ground state.", "A real form can lie above another if it is made at high pressure or temperature. DFT can also misrank two forms, as r²SCAN puts rutile above anatase, and hcp Co above bcc."], "caution": "The crystal's structure or ground state is in some doubt; see the notes after the results.", "values": {"replaces": "Ti", "heat_of_solution_from_its_element_eV": -1.18, "chemical_potential_of_the_replaced_atom_for_that_heat_from_its_element_eV": -1.33, "heat_of_solution_at_saturation_eV": -0.11, "change_of_volume_Å3_per_solute_atom": 1.0}, "structure": {"origin_choice": 2, "cell": {"a": 5.031, "b": 8.618, "c": 8.755}, "sites": [["Ti", "8a", 0.125, 0.125, 0.125], ["Ge", "16f", 0.125, 0.4572, 0.125]], "relaxed_in": "r²SCAN", "starting_structure": "a calculated one from the Materials Project"}, "ground_state": {"method": "r²SCAN", "program": "dft", "energy_above_hull_meV_per_atom": 48, "magnetic_order": "none"}, "notes_on_the_results": {"notes": ["Its heat of solution on Ti is −1.18 eV, counted from bcc Nb (space group Im-3m), so dissolving it gives off heat. That is for the growth of the host that favours the solute most, with a chemical potential, counted from the element at 0 K, of −1.33 eV for Ti, in equilibrium with elemental Ge. It would be 0.89 eV on Ge, in the growth that favours each. At saturation the heat on Ti is −0.11 eV, with chemical potentials, counted from the elements at 0 K, of −1.06 eV for Nb and −1.33 eV for Ti, in equilibrium with elemental Ge and solid Ti₄NbGe₄ (structure by analogy). That heat depends on how stable solid Ti₄NbGe₄ really is, for which only a predicted structure was used. With little or no cost even then, it may dissolve far beyond the dilute limit, or form a compound that isn't listed. The host lies 48 meV per atom above its competing phases, which set the chemical potentials. Its own atoms' are on average that much higher, and one element's may be several times that, which would shift the heats.", "Relaxing moves the nearest atoms: 10 Ge by 0.02 Å outwards on average. By the cell's stress and the host's bulk modulus, each atom of Nb would swell the crystal by 1.0 Å³, or 7% of a mean atom's volume. The Nb has next to no moment.", "The remaining notes are on the crystal's structure and ground state.", "Another structure of this formula, one built by analogy with a form of HfGe₂, in space group Cmcm, lies 10 meV per atom below the crystal."]}, "run_times": {"this_property": ["Choice of a supercell: 3 s on 16 vCPUs (AMD EPYC).", "r²SCAN single point, 3 runs (6 atoms, 12×12×12 k-mesh): 22 to 30 s each on 4 vCPUs (AMD EPYC), summing to 79 s.", "r²SCAN single point, 4 runs (48 atoms): from 44 s (3×3×3 k-mesh, spin-polarised) to 2.1 min (6×6×6 k-mesh) on 16 vCPUs (AMD EPYC), summing to 6.0 min.", "r²SCAN relaxation in a fixed cell, 4 runs (48 atoms, 3×3×3 k-mesh): from 30 s (4 steps) to 49 s (6 steps) on 16 vCPUs (AMD EPYC), summing to 2.7 min.", "Together these used 2.4 vCPU-hours.", "Its runs, timed or not, include those on the perfect crystal, but not any shared ones behind its elements' energies and its competing phases."]}}